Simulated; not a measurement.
{"material": "amorphous SiO₂/largely crystalline HfO₂ with an oxide layer of 75% Ac and 25% Ce", "family": "dipole layers between amorphous silica and largely crystalline hafnia", "design": {"dopant": "Ac", "codopant": "Ce", "share": 25}, "added_cations_1e14_per_cm2": {"Ac": 5.44, "Ce": 1.81}, "method": "Learned potentials made this structure. NEP89 quenched the two films, and PET-MAD relaxed them, and then, with every mass set to 25 u, melted the middle of the stack at 5000 K, held it at 3200 K for 4.5 ps, cooled it to 1400 K in 9 ps and then to 100 K, and relaxed it. r²SCAN at 500 eV (PAW, Γ point, dipole correction) then relaxed it for up to 12 steps, towards 0.12 eV/Å. Atoms tagged 0 stayed where the potentials put them, and those tagged 2 moved as one body. The undoped stacks' and crystalline oxides' values were calculated beforehand in the DFT code, with the same PAW files. A threshold shift is the vacuum step of a blank, which is the same stack with a layer of HfO₂, less this stack's.", "check_against_measurements": "This method missed its check: for six elements, differences between mean shifts were 0.32 V off, where 0.25 was allowed and predicting no change gives 0.44. That supports a large change's direction, and not its size. The other quantities are unchecked. No measured shift was compared for Ac. No measured shift was compared for Ce.", "limits": "There is no silicon channel, gate metal or fixed charge, and the layer was put at the interface by hand. The potentials have no explicit long-range electrostatics. PET-MAD's energies favour large dipoles more than r²SCAN's do, so it probably exaggerates differences between layers. The slab's free faces can set its gap. The melt's height is fixed by an assumed volume for each oxide, which the added thickness mostly repeats.", "note": "This is one small glass. Its step scatters from glass to glass by 0.6 to 1.2 V, depending on the layer, so only the mean of many is a prediction. A state's shares are as the DFT code divides it among the atoms, and another division would give other shares.", "zero_of_the_shifts": "The blank only adds HfO₂ to HfO₂, which should shift nothing, yet its vacuum step lies 0.26 ± 0.05 V from that of the stack with no layer, for an unknown cause. So the zero of these shifts is unsure by about that much, and those from the blank were mostly more negative than the measured ones.", "threshold_shift_of_all_cells_V": {"mean": -0.518, "standard_error": 0.067, "cells": 126, "mean_from_the_stack_with_no_layer": -0.249}, "r2SCAN": {"vacuum_step_hafnia_less_silica_eV": -0.556, "slab_gap_eV": 1.423, "highest_filled_state_shares": {"O": 0.92, "Si": 0.01, "Hf": 0.01, "Ac": 0.06, "Ce": 0.01}, "lowest_empty_state_shares": {"O": 0.03, "Si": 0.0, "Hf": 0.0, "Ac": 0.0, "Ce": 0.96}, "threshold_shift_V": -0.994, "largest_force_left_eV_per_angstrom": 0.099, "dopants": {"Ac": {"effective_coordination_number": 5.67, "oxygen_bond_angstrom": 2.533, "share_of_its_oxygens_on_Si": 0.44, "share_of_its_oxygens_on_Hf": 0.44}, "Ce": {"effective_coordination_number": 3.8, "oxygen_bond_angstrom": 2.154, "share_of_its_oxygens_on_Si": 0.44, "share_of_its_oxygens_on_Hf": 0.22}}, "Si_O_Si_bridges": 42, "oxygens_on_one_Si": 12, "O_O_bonds": 0}, "structure_from_the_learned_potentials": {"cell_angstrom": [10.5, 10.5, 30.0], "elements": "O O Si O O O O O O O Si O O O Si Si O O Si Si O O Si Si O O Si O Si Si O Si Si Si Si Si O Si Si O Si O Si O O O O O Si O O O O O O Si O O O O O O O Si O O Si O O O O O Hf O O Hf O O O O O Hf Hf Hf O Hf O O O O Hf O O O Hf O O Hf Hf O O O O O O O Hf O O O Hf Hf Hf O O O O O O O O Hf O O O Hf Hf Hf O Hf O Hf O O Hf O O O O Hf Hf Hf O O O O O Ac O O Ac O Ac Ce Ac Ac O O O O O O Ce O Ac", "tags": "010111010010110100001001011111000111000000000101000011110111110111111000211212212211112222212211112211211212211121122121221121121222211211221221111111111111111111111", "positions_angstrom": [[8.918, 8.432, 8.494], [3.447, 10.166, 12.531], [9.775, 1.052, 7.26], [7.638, 10.056, 10.169], [9.684, 8.86, 11.021], [5.571, 0.805, 11.24], [4.837, 8.443, 8.092], [0.572, 8.969, 13.153], [6.283, 1.078, 8.708], [0.777, 1.049, 6.673], [6.702, 7.686, 12.143], [5.702, 6.305, 5.664], [0.765, 0.346, 11.173], [4.839, 6.48, 10.057], [7.134, 6.383, 6.536], [0.658, 4.908, 17.096], [3.78, 4.45, 5.409], [2.109, 9.531, 5.548], [1.842, 8.138, 6.39], [5.511, 2.351, 8.062], [9.276, 0.414, 12.871], [2.535, 3.349, 7.362], [4.111, 5.93, 6.059], [8.818, 3.36, 10.499], [6.579, 3.515, 7.839], [2.23, 4.585, 17.109], [0.506, 1.433, 10.021], [0.791, 4.878, 12.237], [10.296, 9.903, 12.088], [8.448, 8.665, 10.019], [4.159, 5.885, 7.683], [8.142, 3.76, 7.562], [2.794, 3.078, 8.932], [9.599, 1.51, 14.088], [1.937, 5.31, 11.145], [9.9, 4.405, 12.98], [8.94, 2.442, 6.961], [2.239, 0.499, 6.246], [9.228, 8.556, 6.903], [8.087, 7.658, 6.134], [5.133, 6.892, 8.527], [8.111, 5.044, 6.536], [3.501, 2.99, 6.098], [4.367, 2.756, 9.131], [4.866, 2.257, 6.588], [10.302, 2.749, 10.627], [2.849, 6.98, 5.741], [1.637, 6.849, 10.809], [3.508, 9.333, 8.421], [3.264, 0.193, 7.527], [6.653, 6.576, 8.078], [2.259, 8.384, 7.958], [7.483, 7.549, 10.689], [8.682, 4.291, 11.82], [3.364, 5.511, 12.019], [4.551, 10.023, 11.388], [0.204, 7.961, 6.446], [2.278, 4.302, 9.912], [7.677, 2.188, 10.728], [5.879, 6.293, 12.427], [5.442, 8.74, 11.845], [0.056, 0.828, 15.141], [8.663, 4.085, 9.072], [6.833, 0.904, 10.197], [3.705, 9.706, 10.001], [5.386, 4.013, 11.309], [4.906, 5.505, 11.374], [1.934, 1.797, 9.404], [3.042, 2.017, 16.13], [9.102, 10.183, 6.651], [2.8, 1.732, 5.315], [9.939, 0.973, 8.88], [10.476, 8.041, 24.258], [1.909, 8.105, 19.997], [8.914, 8.026, 20.709], [6.976, 2.793, 24.26], [6.669, 2.088, 19.965], [1.729, 4.086, 24.632], [3.476, 1.318, 22.871], [5.321, 4.89, 20.968], [10.474, 9.292, 22.674], [3.476, 2.792, 24.258], [7.002, 9.024, 20.643], [0.141, 9.205, 20.376], [8.486, 0.002, 21.021], [8.991, 6.741, 19.082], [8.726, 1.647, 24.685], [3.476, 6.569, 22.873], [6.977, 6.568, 22.872], [8.724, 9.336, 24.632], [8.726, 5.456, 23.16], [8.293, 1.708, 17.35], [10.477, 6.57, 22.869], [1.725, 1.645, 24.683], [5.135, 1.0, 19.081], [8.135, 6.791, 16.984], [9.043, 2.879, 20.061], [0.113, 4.124, 20.517], [3.476, 8.042, 24.259], [5.226, 1.646, 24.684], [1.744, 10.412, 21.089], [10.308, 8.055, 18.592], [10.476, 1.319, 22.872], [8.033, 9.462, 16.105], [8.754, 5.314, 20.889], [5.227, 6.896, 24.684], [6.714, 8.367, 17.282], [6.975, 9.291, 22.676], [10.475, 4.043, 22.678], [3.584, 5.465, 19.088], [7.187, 3.905, 20.545], [6.917, 0.691, 15.983], [6.977, 8.041, 24.259], [3.722, 10.113, 18.838], [10.241, 0.218, 19.094], [5.222, 4.087, 24.633], [8.723, 4.088, 24.634], [0.49, 6.342, 16.367], [6.976, 1.319, 22.872], [5.05, 7.879, 20.567], [8.728, 6.895, 24.685], [5.226, 0.206, 23.159], [10.42, 5.169, 18.656], [6.899, 10.069, 18.79], [3.476, 4.042, 22.674], [3.242, 4.064, 20.453], [8.442, 1.13, 19.264], [1.725, 0.206, 23.157], [5.279, 10.466, 20.997], [5.226, 5.456, 23.16], [5.225, 9.336, 24.633], [8.725, 0.207, 23.159], [6.976, 4.041, 22.676], [1.693, 5.283, 21.09], [3.403, 9.257, 20.609], [1.724, 9.336, 24.63], [5.493, 9.653, 16.345], [5.649, 1.712, 17.253], [3.476, 9.29, 22.675], [10.476, 2.792, 24.26], [5.362, 6.302, 19.332], [1.725, 5.456, 23.16], [1.725, 6.896, 24.684], [1.568, 2.985, 19.918], [8.127, 1.972, 14.678], [7.092, 7.552, 19.172], [7.661, 8.025, 13.352], [6.262, 2.936, 13.193], [9.28, 5.31, 14.151], [5.063, 7.164, 17.518], [8.01, 4.199, 16.455], [4.084, 2.697, 19.166], [0.931, 1.308, 17.258], [2.536, 7.944, 12.515], [2.293, 7.635, 17.578], [3.593, 10.339, 15.055], [10.192, 2.883, 13.459], [6.904, 4.893, 18.802], [5.843, 3.958, 15.402], [5.673, 1.047, 14.433], [2.949, 7.912, 14.401], [10.342, 3.629, 16.582], [4.183, 3.513, 16.881], [1.886, 9.679, 16.639], [9.452, 7.809, 14.926]]}, "structure_after_r2SCAN": {"cell_angstrom": [10.5, 10.5, 30.0], "elements": "O O Si O O O O O O O Si O O O Si Si O O Si Si O O Si Si O O Si O Si Si O Si Si Si Si Si O Si Si O Si O Si O O O O O Si O O O O O O Si O O O O O O O Si O O Si O O O O O Hf O O Hf O O O O O Hf Hf Hf O Hf O O O O Hf O O O Hf O O Hf Hf O O O O O O O Hf O O O Hf Hf Hf O O O O O O O O Hf O O O Hf Hf Hf O Hf O Hf O O Hf O O O O Hf Hf Hf O O O O O Ac O O Ac O Ac Ce Ac Ac O O O O O O Ce O Ac", "tags": "010111010010110100001001011111000111000000000101000011110111110111111000211212212211112222212211112211211212211121122121221121121222211211221221111111111111111111111", "positions_angstrom": [[8.918, 8.432, 8.494], [3.484, 10.162, 12.503], [9.775, 1.052, 7.26], [7.658, 10.038, 10.159], [9.73, 8.816, 10.993], [5.599, 0.807, 11.22], [4.837, 8.443, 8.092], [0.756, 8.87, 13.035], [6.283, 1.078, 8.708], [0.777, 1.049, 6.673], [6.716, 7.686, 12.134], [5.702, 6.305, 5.664], [0.871, 0.271, 11.072], [4.842, 6.497, 10.055], [7.134, 6.383, 6.536], [0.987, 4.967, 16.906], [3.78, 4.45, 5.409], [2.109, 9.531, 5.548], [1.842, 8.138, 6.39], [5.511, 2.351, 8.062], [9.47, 0.376, 12.816], [2.535, 3.349, 7.362], [4.111, 5.93, 6.059], [8.868, 3.326, 10.476], [6.579, 3.515, 7.839], [2.582, 4.797, 16.897], [0.544, 1.404, 9.994], [0.821, 4.998, 12.132], [10.443, 9.83, 12.025], [8.467, 8.646, 10.03], [4.159, 5.885, 7.683], [8.142, 3.76, 7.562], [2.794, 3.078, 8.932], [9.877, 1.512, 13.978], [2.022, 5.358, 11.088], [10.03, 4.37, 12.921], [8.94, 2.442, 6.961], [2.239, 0.499, 6.246], [9.228, 8.556, 6.903], [8.087, 7.658, 6.134], [5.133, 6.892, 8.527], [8.111, 5.044, 6.536], [3.501, 2.99, 6.098], [4.367, 2.756, 9.131], [4.866, 2.257, 6.588], [10.36, 2.736, 10.58], [2.849, 6.98, 5.741], [1.852, 6.928, 10.78], [3.508, 9.333, 8.421], [3.264, 0.193, 7.527], [6.653, 6.576, 8.078], [2.259, 8.384, 7.958], [7.497, 7.526, 10.678], [8.751, 4.23, 11.818], [3.435, 5.415, 11.988], [4.581, 10.036, 11.357], [0.204, 7.961, 6.446], [2.28, 4.33, 9.854], [7.745, 2.15, 10.698], [5.869, 6.307, 12.426], [5.446, 8.727, 11.8], [0.38, 0.832, 14.978], [8.663, 4.085, 9.072], [6.86, 0.89, 10.19], [3.727, 9.732, 9.978], [5.542, 4.03, 11.198], [4.974, 5.48, 11.335], [1.959, 1.784, 9.367], [3.353, 2.141, 16.109], [9.102, 10.183, 6.651], [2.8, 1.732, 5.315], [9.939, 0.973, 8.88], [10.85, 8.02, 24.147], [2.296, 8.088, 19.884], [9.271, 8.03, 20.585], [7.35, 2.772, 24.15], [7.031, 2.092, 19.877], [2.103, 4.065, 24.521], [3.85, 1.296, 22.76], [5.687, 4.915, 20.893], [10.848, 9.271, 22.564], [3.85, 2.77, 24.147], [7.359, 9.022, 20.544], [0.519, 9.184, 20.259], [8.838, -0.003, 20.936], [9.335, 6.764, 18.943], [9.1, 1.626, 24.574], [3.85, 6.547, 22.762], [7.351, 6.546, 22.761], [9.098, 9.315, 24.522], [9.1, 5.434, 23.049], [8.688, 1.68, 17.27], [10.851, 6.549, 22.758], [2.099, 1.624, 24.572], [5.506, 0.988, 18.965], [8.438, 6.833, 16.908], [9.413, 2.883, 19.976], [0.475, 4.16, 20.359], [3.85, 8.021, 24.149], [5.599, 1.624, 24.573], [2.115, 10.396, 20.984], [10.687, 8.045, 18.489], [10.849, 1.298, 22.761], [8.328, 9.485, 16.017], [9.123, 5.323, 20.764], [5.6, 6.874, 24.574], [7.01, 8.41, 17.208], [7.349, 9.27, 22.565], [10.849, 4.021, 22.567], [3.999, 5.346, 18.93], [7.556, 3.902, 20.44], [7.245, 0.727, 15.889], [7.351, 8.019, 24.148], [4.101, 10.107, 18.73], [10.582, 0.208, 19.022], [5.596, 4.065, 24.522], [9.096, 4.066, 24.524], [0.72, 6.384, 16.18], [7.35, 1.297, 22.762], [5.408, 7.874, 20.501], [9.102, 6.874, 24.574], [5.6, 0.184, 23.049], [10.756, 5.184, 18.488], [7.261, 10.078, 18.705], [3.85, 4.021, 22.564], [3.607, 4.036, 20.354], [8.799, 1.129, 19.197], [2.098, 0.185, 23.046], [5.642, 10.472, 20.897], [5.6, 5.435, 23.049], [5.599, 9.315, 24.522], [9.098, 0.186, 23.048], [7.349, 4.02, 22.566], [2.07, 5.265, 20.98], [3.77, 9.256, 20.487], [2.098, 9.315, 24.52], [5.815, 9.727, 16.299], [6.02, 1.791, 17.165], [3.85, 9.269, 22.564], [10.85, 2.77, 24.15], [5.715, 6.31, 19.253], [2.099, 5.435, 23.049], [2.098, 6.874, 24.574], [1.909, 3.025, 19.718], [8.439, 2.03, 14.596], [7.425, 7.556, 19.086], [7.681, 8.042, 13.324], [6.512, 3.074, 13.175], [9.38, 5.201, 14.123], [5.376, 7.191, 17.458], [8.341, 4.185, 16.415], [4.443, 2.658, 19.12], [1.183, 1.345, 17.153], [2.758, 7.893, 12.563], [2.629, 7.642, 17.408], [3.888, 10.455, 15.005], [10.486, 2.858, 13.29], [7.226, 4.889, 18.712], [6.063, 4.057, 15.401], [5.989, 1.112, 14.349], [3.235, 7.898, 14.417], [10.714, 3.656, 16.417], [4.504, 3.608, 16.877], [2.215, 9.74, 16.556], [9.638, 7.791, 14.832]]}, "run_times": ["melt and quench of 2 cells with the learned potential PET-MAD, 64 runs (165 atoms): 2,107 to 7,137 s each on 4 vCPUs (AMD EPYC, Intel Xeon).", "r²SCAN relaxation, 128 runs (165 atoms): 450 to 18,720 s each on 16 vCPUs (AMD EPYC, Intel Xeon).", "HSE06 single point, 4 runs (165 atoms): 809 to 3,202 s each on 16 vCPUs (AMD EPYC, Intel Xeon)."]}